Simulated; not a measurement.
{"formula": "Sc2AgSn", "space_group": "P4/mmm", "property": "magnetic ground state among collinear orders", "method": {"name": "r²SCAN", "program": "dft", "known_error": "On metals with no moment on V to Ni or in an f shell in our tests, it told rightly whether a magnet has a net moment or is an antiferromagnet in 4 of 7, gave moments to 7 of 18 that have no magnetic order, and made weak magnets' moments several times too large. Its competing phases and elements may have used any of our builds. Put on one zero, their energies agreed within 0.13 meV per atom in nine of ten, but about one magnetic run in fifty ended in another state."}, "notes": ["The moments are spins alone, and a site's is that within a sphere whose radius is about 0.4 of its atom's shortest bond.", "The values with spin–orbit coupling rest on a further run, with no atom moved and the spins started along c. All the others leave it out.", "r²SCAN can give a metal moments that are too large, or that the real one lacks, and can choose the wrong order."], "caution": "Some of these results are doubtful; see the notes after them.", "values": {"magnetic_order": "antiferromagnetic", "kind_of_order_is_decided_in_this_method": false, "net_moment_μB_per_formula_unit": 0.0, "site_moments_μB": {"Sc": [0.3, -0.3]}, "with_spin_orbit": {"sizes_of_spin_moments_μB": {"Sc": 0.29}}, "without_it_on_the_same_k_points": {"sizes_of_spin_moments_μB": {"Sc": 0.29}}, "list_of_orders": [{"order": "the ground state's order (spins opposed in none of the Sc–Sc pairs at 3.26 Å and all at 4.00 Å)", "energy_meV_per_magnetic_atom": -4.2}, {"order": "parallel spins", "energy_meV_per_magnetic_atom": 0}, {"order": "spins opposed in 1/4 of the Sc–Sc pairs at 3.26 Å and all at 4.00 Å", "energy_meV_per_magnetic_atom": 8.6}, {"order": "spins opposed in half of the Sc–Sc pairs at 3.26 Å and all at 4.00 Å (0.2 μB on Sc)", "energy_meV_per_magnetic_atom": 21}]}, "structure": {"cell": {"a": 4.609, "c": 4.001}, "sites": [["Sc", "2e", 0, 0.5, 0.5], ["Ag", "1a", 0, 0, 0], ["Sn", "1c", 0.5, 0.5, 0]], "relaxed_in": "r²SCAN", "starting_structure": "a calculated one from the Alexandria database"}, "ground_state": {"method": "r²SCAN", "program": "dft", "energy_above_hull_meV_per_atom": 86}, "notes_on_the_results": {"notes": ["By their coarse meshes of k-points, the list's energies can be several meV off.", "The magnetic order is undecided, since the lowest states are too close to rank with confidence. One of them has a net moment of 0.7 μB per formula unit, and the values are for another. Spins are parallel out to 3.26 Å, and opposed in all of the Sc–Sc pairs at 4.00 Å and in none at 4.61 Å. The spins form alternating (001) layers, 4.0 Å apart.", "This is the lowest state found from eight collinear starts. The list's distances and energies, per Sc, are from rougher runs with fewer k-points, on the structure relaxed from parallel spins. With the full k-points, and relaxed only where that promised a gain, this state lies 2.9 meV per Sc below parallel spins. Relaxing this order promised next to no gain, so its structure is the one to which the parallel start relaxed. The list leaves out further states, from +22 up."]}}